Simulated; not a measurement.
{"formula": "BeO", "space_group": "P6_3mc", "property": "point defect", "of": {"defect": "Li on Be's site"}, "method": {"name": "DD-RSH-CAM supercell at one k-point, with the atoms relaxed from where r²SCAN left them after a search in PBEsol, and corrected for its size, with r²SCAN's changes of energy in a larger supercell of 224 atoms", "program": "VASP 6.6.1, with our DFT code for the band gap and the permittivities, and pydefect 0.10.1 for the correction", "known_error": "Four deep acceptors' levels were 0.4 to 1.2 eV deeper than measured; those tests had no larger supercell and no relaxation in the hybrid."}, "notes": ["Charges from +1 to −1 were calculated, in a supercell of 104 atoms whose images lie 9.7 Å apart. There, at one mean-value k-point, away from Γ, VASP relaxed nine defect structures with PBEsol, and then, with r²SCAN, the best at each charge that the defect held. A relaxation stops, often at its first step in the second functional, once it is predicted to gain under 4 meV more in the first or 8 meV in the second, and that gain is counted. One that runs out of steps may have up to 50 meV left. The size correction (after Kumagai and Oba) uses a static permittivity of 6.7 to 7.5 by axis.", "Each charge's spin was chosen in PBEsol, at a k-point that splits degenerate levels, so a higher one may be the true one. Only the nearest neighbours are listed, so longer bonds may be left out.", "In our tests on nine oxides of Zn, Cd or main-group metals, DD-RSH-CAM's gap was always wider than the measured one, by 0.7 eV on average. So this gap may be too wide, and levels may lie nearer one edge or both than is given.", "The remaining notes are on the crystal's structure and ground state.", "The gap in r²SCAN is typically 20 to 30% too narrow, by our tests."], "caution": "Some of these results are doubtful; see the notes after them.", "values": {"host_band_gap_eV": 11.71, "stable_charges": [1, 0, -1], "further_charges_may_be_stable": true, "transition_levels": [{"charges": "+1/0", "above_valence_band_eV": 1.68, "below_conduction_band_eV": 10.03}, {"charges": "0/-1", "above_valence_band_eV": 2.42, "below_conduction_band_eV": 9.29}], "capture_of_a_carrier": {"charge_before": 0, "captures": "electron", "zero_phonon_line_eV": 9.29, "relaxation_energy_eV": 1.79, "mean_phonon_energy_meV": 105, "huang_rhys_factor": 17.1, "classical_barrier_to_nonradiative_capture_eV": 7.86, "emission_peak_if_radiative_eV": 7.5, "emission_width_at_300_K_eV": 1.04}}, "structure": {"cell": {"a": 2.691, "c": 4.37}, "sites": [["Be", "2b", "1/3", "2/3", 0], ["O", "2b", "1/3", "2/3", 0.3777]], "relaxed_in": "r²SCAN", "starting_structure": "a measured one from the Crystallography Open Database"}, "ground_state": {"method": "r²SCAN", "program": "our DFT code", "energy_above_hull_meV_per_atom": 0, "magnetic_order": "none"}, "notes_on_the_results": {"notes": ["VASP then relaxed the perfect cell and four of the defect's structures in DD-RSH-CAM, on the same lattice. The perfect cell's atoms hardly moved. The valence-band top is the perfect cell's highest level, moved by r²SCAN's step from its k-point to the true top, and the gap of 11.7 eV is DD-RSH-CAM's by our DFT code. DD-RSH-CAM's share of exact exchange falls from 100% at short range to 34% at long range, which is the inverse of the crystal's electronic permittivity, and is half way between at 0.3 Å.", "With r²SCAN, VASP also relaxed the states that are stable or nearly so in a larger supercell, of 224 atoms whose images lie 12.5 Å apart, and corrected them likewise. That changed their energies by +0.03 eV at 0 and −0.04 eV at −1. DD-RSH-CAM wasn't run in that cell, and its energies at those charges are given the same changes.", "As the Fermi level rises through the gap, the defect's charge goes from +1 to 0, then −1. (+1/0) lies 1.68 eV above the valence-band top and 10.03 eV below the conduction-band bottom. (0/−1) lies 2.42 eV above the valence-band top and 9.29 eV below the conduction-band bottom.", "Counting from the valence-band top, the study from r²SCAN's energies, in HSE06's gap of 9.6 eV, has (0/−1) at 1.86 eV. That puts (0/−1) 7.72 eV below HSE06's conduction-band bottom. That study's energy at a charge of 0 isn't plain r²SCAN's, whose self-interaction tends to spread a carrier. The trapped hole's energy is taken from its orbital, as calculated in the same structure without that carrier.", "At a charge of −1, it has 4 O at 1.82 Å, where Be had 4 O at 1.64 Å. At a charge of 0, with one unpaired electron and 80% of the atoms' spin on one O, it has 4 O at 1.76 to 2.07 Å, where Be had 4 O at 1.64 Å. At a charge of +1, with two unpaired electrons and 80% of the atoms' spin on two O, it has 4 O at 1.73 to 1.98 Å, where Be had 4 O at 1.64 Å.", "The defect's own relaxation in DD-RSH-CAM gained 1.46 eV at +1, 0.78 eV at 0 and 0.01 eV at −1. With self-interaction taken out, the study in r²SCAN traps a hole 1.86 eV from the valence-band top, at a charge of 0. Methods can differ by half an eV or more on such a carrier, even on one structure.", "At a charge of 0 the defect can capture an electron from the conduction-band bottom, which frees 9.29 eV. The atoms then move, by 1.1 amu^½ Å in mass-weighted distance, and give 1.79 eV to phonons, so the emission peaks at 7.50 eV. Of that relaxation, 0.44 eV is the correction for the cell's size, mostly for the ions' polarisation beyond it. The motion and its forces are only those within the cell. By the forces that set off that motion, the phonons' mean energy is 105 meV, and so the Huang–Rhys factor is 17. That makes the band 1.02 eV wide at half its height in the cold, and 1.04 eV at 300 K. The two states' parabolas cross 7.9 eV up, which is the classical barrier to capture without light. Any error in DD-RSH-CAM's gap passes into these energies. Stiff modes rule the phonons' mean energy, so the Huang–Rhys factor is a lower bound. This hybrid's light wasn't checked against measurement.", "No starting structure put a second hole into the first one's distortion, so a state with two may lie lower than any here, which would deepen its level or add one."]}, "run_times": {"this_property": ["Our DFT code, r²SCAN DFPT permittivity and Born charges with their ground state (4 atoms, 486 k-points, 486-point k-mesh for the density and further k-points of its own for the field's response): 7 s on 4 vCPUs (Intel Xeon Platinum 8259CL).", "Our DFT code, RPA@r²SCAN dielectric matrix at one q-point with its ground state (4 atoms, 18 k-points, 246 empty bands, 150 eV screening cutoff): 2 s on 4 vCPUs (Intel Xeon).", "Our DFT code, DD-RSH-CAM single point (4 atoms, 245 k-points): 3 s on 16 vCPUs (Intel Xeon).", "Our DFT code, r²SCAN single point (4 atoms, 486 k-points): 7 s on 4 vCPUs (Intel Xeon Platinum 8259CL).", "Our DFT code, HSE06 single point (4 atoms, 245 k-points): 2 s on 16 vCPUs (AMD EPYC).", "Our DFT code, r²SCAN single point with band energies (4 atoms, 847 k-points, bands at 4 k-points): 4 s on 4 vCPUs (AMD EPYC).", "Our DFT code, r²SCAN DFPT Γ-point phonons, permittivity and Born charges with their ground state (4 atoms, 486 k-points, 486-point k-mesh for the density and further k-points of its own for the field's response): 9 s on 4 vCPUs (AMD EPYC).", "pydefect, finite-size charge corrections, 20 runs: 1 to 4 s each on 4 vCPUs (AMD EPYC), summing to 51 s.", "Its runs, timed or not, include those on the perfect crystal, and the semilocal search for the defect's structures."]}}